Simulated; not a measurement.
{"formula": "Li2MnNpCl8", "space_group": "P2/m", "property": "orbital make-up of the electronic states", "method": {"name": "r²SCAN+U (U = 1.7 eV on Mn and 1 eV on Np), with Löwdin's projections of the states", "program": "dft", "known_error": "We haven't tested it with a U on an f shell, and without a U another choice of orbitals often changes a share by 10 to 60% of itself, and typically moves a centre by 0.1 eV, or by 0.3 for an early metal's d and 0.7 for a metal's p."}, "notes": ["The DFT code projects the states on free atoms' orbitals, made orthogonal by Löwdin's method, and our own script averages over energy, so counts and shares are approximate.", "A shell's centre is the mean energy of the middle 80% of its filled states, over all its element's atoms, and its marks are the means around their 10% and 90% points. Its count includes its share of the bonds, so a formally empty shell has one too.", "Energies are from the valence-band top, and states are counted down to −12 eV, or −17 for Np 6d and Cl 3p. A shell may have gaps between its marks, so its centre is a mean and needn't be a level. Weight in a distant band can pull a mark far out, and the centre too.", "The U lowers the filled states of the shell that it acts on and raises the empty ones, so these figures depend on its size.", "In reality the 5f states of Np are much changed by spin–orbit coupling and by correlation, which are left out, so their figures are only a rough guide.", "The shares of the highest filled and the lowest empty state are means over any states that are degenerate with them. Those within 0.3 eV can differ, since a flatter band nearby can outweigh that state.", "The rest of the states lies in shells that aren't named, such as most elements' outer s, or in no orbital, as between the atoms. Most metals' empty p shells aren't projected on, so their neighbours' counts and shares take in part of that weight.", "The d shell of Np is wide enough to take in part of the neighbours' states, so its weight in the filled states can be too high.", "The remaining notes are on the crystal's structure and ground state.", "The ground state's moments on neptunium are the spins alone, without the orbital moments that spin–orbit coupling brings. The real moments on neptunium, and their order, may be quite different, or they may vanish.", "In our tests on five chlorides and bromides, the gap in r²SCAN with a U was up to 1.5 eV too narrow.", "r²SCAN+U can choose the wrong magnetic order, or give one to a crystal that really has none."], "caution": "The crystal's structure or ground state is in some doubt; see the notes after the results.", "values": {"filled_shells": {"Mn 3d": {"electrons_per_atom": 5.2, "centre_eV": -2.76, "lower_mark_eV": -3.9, "upper_mark_eV": -0.6}, "Np 6d": {"electrons_per_atom": 2.1, "centre_eV": null, "lower_mark_eV": null, "upper_mark_eV": -2.2}, "Np 5f": {"electrons_per_atom": 3.8, "centre_eV": -1.48, "lower_mark_eV": -2.6, "upper_mark_eV": -0.8}, "Cl 3p": {"electrons_per_atom": 5.5, "centre_eV": -2.17, "lower_mark_eV": -3.7, "upper_mark_eV": -0.8}}, "shares_within_0.3_eV_of_the_valence_band_top_percent": {"Cl 3p": 61, "Mn 3d": 33, "Np 6d": 2, "Np 5f": 1, "the rest": 4}, "shares_within_0.3_eV_of_the_conduction_band_bottom_percent": {"Np 5f": 84, "Cl 3p": 13, "the rest": 2}, "shares_of_the_highest_filled_state_percent": {"Cl 3p": 65, "Mn 3d": 32, "Np 5f": 1, "the rest": 3}, "shares_of_the_lowest_empty_state_percent": {"Np 5f": 87, "Cl 3p": 9, "Mn 3d": 2, "the rest": 2}}, "structure": {"cell": {"a": 6.046, "b": 7.718, "c": 6.257, "beta": 94.55}, "sites": [["Li", "2i", 0, 0.2203, 0], ["Mn", "1g", 0.5, 0, 0.5], ["Np", "1h", 0.5, 0.5, 0.5], ["Cl", "2m", 0.2265, 0, 0.1873], ["Cl", "2n", 0.2159, 0.5, 0.1683], ["Cl", "4o", 0.2788, 0.249, 0.6723]], "relaxed_in": "r²SCAN+U (U = 1.7 eV on Mn and 1 eV on Np)", "starting_structure": "a calculated one from the Alexandria database"}, "ground_state": {"method": "r²SCAN+U", "program": "dft", "energy_above_hull_meV_per_atom": 29, "magnetic_order": "antiferromagnetic"}, "notes_on_the_results": {"notes": ["Part of Np 6d lies far down, among the s bands, which pull its lower mark down to −14.7 eV, and can pull its centre too, which comes out at −5.33 eV, so neither is given as a value.", "The remaining notes are on the crystal's structure and ground state.", "The crystal's relaxation began in space group P-1 with 12 atoms in the primitive cell, and ended within 0.03 Å of the higher symmetry of space group P2/m.", "The electrons with a U may settle in several states, and this is the lowest that a search found in this cell."]}, "run_times": {"this_property": ["r²SCAN+U single point with density of states (24 atoms, 48 k-points, 315-point k-mesh for the density of states, spin-polarised): 4.1 min on 16 vCPUs (Intel Xeon)."]}}